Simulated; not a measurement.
{"material": "amorphous Ge₄₄Sb₂₀Se₃₆", "nominal_atomic_percent": {"Ge": 44.0, "Sb": 20.0, "Se": 36.0}, "how_its_cells_were_made": "A learned potential (a NEP) cooled 6 melts of about 100 atoms (starting temperature 1200 K) at 0.7 K/ps, under 0.3 GPa, and another, PET-MAD, annealed them. VASP, in r²SCAN+rVV10 without spin, then relaxed each glass's atoms and volume at 0 K. The melts were cooled under a load, which was chosen to bring six trial glasses near their measured densities. So fast a quench leaves more disorder than a real glass has, and the composition may really crystallise or unmix.", "cell": "Number 2 of 6. One cell's values scatter about the glass's.", "atoms_in_the_cell": {"Ge": 44, "Sb": 20, "Se": 36}, "structure": {"method": "A learned potential's quench, last relaxed in r²SCAN+rVV10 by our DFT code.", "cubic_cell_side_angstrom": 13.945, "positions_angstrom": {"Ge": [[4.74, 7.1, 5.11], [0.29, 2.73, 1.23], [4.8, 4.72, 10.09], [8.73, 10.6, 12.11], [8.37, 4.08, 8.74], [8.31, 13.14, 2.95], [3.11, 2.45, 3.39], [0.95, 12.4, 13.06], [1.49, 3.73, 4.72], [4.72, 7.7, 1.86], [6.26, 10.94, 0.96], [6.04, 3.53, 8.34], [11.9, 7.48, 12.5], [11.43, 3.12, 6.95], [5.22, 11.11, 7.74], [2.46, 0.34, 2.36], [1.92, 10.59, 6.07], [11.82, 5.77, 0.36], [3.93, 11.86, 1.14], [12.36, 5.67, 2.83], [10.6, 9.42, 13.36], [3.63, 6.29, 12.76], [9.82, 1.96, 3.69], [5.65, 1.12, 8.24], [0.91, 3.84, 8.5], [12.18, 6.71, 10.13], [11.04, 5.52, 6.41], [7.29, 9.98, 8.47], [12.74, 10.78, 12.96], [2.56, 3.8, 10.34], [6.27, 0.44, 5.91], [5.41, 2.37, 4.46], [2.28, 6.03, 5.13], [3.51, 8.16, 11.05], [10.09, 11.94, 10.55], [9.12, 6.24, 7.77], [10.24, 5.86, 4.1], [11.57, 4.35, 10.89], [0.58, 12.63, 8.24], [9.11, 3.98, 11.09], [13.34, 3.51, 3.43], [12.6, 2.99, 9.13], [11.95, 11.31, 2.12], [4.63, 12.42, 9.69]], "Sb": [[12.14, 3.27, 13.42], [8.54, 7.51, 2.76], [7.9, 6.17, 12.08], [5.78, 4.21, 12.61], [0.81, 10.05, 3.65], [3.06, 0.51, 8.93], [12.93, 7.26, 6.97], [9.12, 11.88, 8.09], [0.9, 8.81, 10.38], [12.77, 0.45, 10.04], [7.86, 2.0, 12.33], [0.03, 7.31, 4.26], [11.02, 9.78, 7.56], [1.55, 6.3, 7.75], [9.15, 5.62, 0.63], [7.48, 8.01, 6.57], [4.36, 10.66, 11.7], [9.16, 2.72, 0.87], [12.23, 1.58, 4.92], [6.44, 2.91, 1.98]], "Se": [[5.81, 12.06, 5.65], [5.86, 5.94, 3.01], [1.35, 2.35, 6.67], [1.52, 5.22, 11.97], [2.63, 3.4, 1.18], [4.8, 7.01, 9.32], [8.68, 4.03, 4.42], [0.3, 10.19, 7.74], [9.54, 9.17, 5.47], [3.65, 0.11, 0.25], [6.72, 13.68, 9.86], [3.17, 1.69, 11.28], [7.49, 12.23, 13.32], [7.04, 9.38, 10.82], [2.14, 10.56, 0.35], [0.16, 0.33, 1.72], [6.21, 8.65, 0.22], [12.21, 13.44, 7.69], [12.22, 10.76, 10.5], [0.06, 8.59, 13.05], [12.51, 11.11, 4.52], [10.74, 9.06, 1.8], [9.37, 2.15, 7.74], [2.04, 12.95, 6.2], [6.44, 0.27, 1.9], [8.66, 0.1, 5.19], [9.98, 7.81, 9.42], [4.28, 9.12, 3.65], [10.47, 0.22, 11.34], [10.42, 13.25, 1.89], [3.76, 9.35, 7.03], [1.82, 11.28, 10.89], [2.69, 7.04, 0.93], [5.16, 4.15, 6.16], [7.49, 10.9, 3.0], [3.28, 12.32, 3.39]]}}, "density": {"method": "The volume that VASP's r²SCAN+rVV10 gave after the learned potential's quench.", "known_error": "It was about 4% under the measured density in 32 chalcogenide glasses and films.", "g_per_cm3": 5.19}, "thermal_conductivity": {"method": "Calculated by the harmonic theory of Allen and Feldman, in r²SCAN+rVV10 without spin, by our plane-wave PAW DFT code. That relaxed the cell's atoms again at its volume, to 0.003 eV/Å, and found its force constants by perturbation theory, at 300 eV and Γ. They were interpolated to 4×4×4 wavevectors. The long-ranged forces of the Born charges are left out in this cell, and the levels there are smeared by 0.05 eV. A mode's diffusivity sums its couplings to the others by the heat flux, and we gave that sum's delta function a Gaussian's standard deviation of 0.41 meV, which is four spacings of the lower half of the modes. The modes have Bose–Einstein statistics, and the structure is frozen at every temperature. Anharmonicity, the long free paths of sound waves, any electrons' heat and a film's interfaces are left out.", "known_error": "It usually reads low, and it failed its check on changes. For about 35 chalcogenide glasses and films at room temperature, it gave a median of about 0.75 of the measured value, and 0.6 to 1.15 for eight in ten. Most bulk selenides read about 0.7, as did Ge₂Sb₂Te₅, the best-measured film, while one laboratory's films and two Te-rich glasses mostly read high. It followed the changes among bulk Ge–Ga–Se glasses, but among like tellurides it did worse than assuming none. Other temperatures are unchecked, and many such glasses soften or crystallise below 600 K.", "at_300_k_w_per_m_k": 0.201, "along_x_y_and_z_at_300_k_w_per_m_k": [0.21, 0.192, 0.202], "by_temperature_w_per_m_k": {"100 K": 0.181, "150 K": 0.193, "200 K": 0.198, "250 K": 0.2, "300 K": 0.201, "400 K": 0.203, "500 K": 0.203, "600 K": 0.203}, "notes_on_the_results": {"cautions": ["Its response to a field was very uneven, or off by over 10% by the program's estimate, so it was run again without the field."]}}, "run_times": ["r²SCAN+rVV10 relaxation, perturbation theory with a field and Allen–Feldman sums in our DFT code (100 atoms): 904 s on 16 vCPUs (AMD EPYC).", "r²SCAN+rVV10 relaxation, perturbation theory and Allen–Feldman sums in our DFT code (100 atoms): 850 s on 16 vCPUs (AMD EPYC)."]}